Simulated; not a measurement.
{"formula": "Na2Ta2(P2O7)3", "space_group": "P6_3/m", "property": "orbital make-up of the electronic states", "method": {"name": "r²SCAN, with Löwdin's projections of the states", "program": "our DFT code", "known_error": "In our tests on 61 crystals, our DFT code and VASP agreed within 0.05 eV on a centre and 1 point on a share nine times in ten, but another choice of orbitals often changes a share by 10 to 60% of itself, and typically moves a centre by 0.1 eV, or by 0.3 for an early metal's d and 0.7 for a metal's p."}, "notes": ["Our DFT code projects the states on free atoms' orbitals, made orthogonal by Löwdin's method, and our own script averages over energy, so counts and shares are approximate.", "A shell's centre is the mean energy of the middle 80% of its filled states, over all its element's atoms, and its marks are the means around their 10% and 90% points. Its count includes its share of the bonds, so a formally empty shell has one too.", "What a shell has below the lowest energy that is counted, as in the 2s bands of N, O and F, is left out, so its count can be short.", "Energies are from the valence-band top, and states are counted down to −12 eV. A shell may have gaps between its marks, so its centre is a mean and needn't be a level. Weight in a distant band can pull a mark far out, and the centre too.", "The shares of the highest filled and the lowest empty state are means over any states that are degenerate with them. Those within 0.3 eV can differ, since a flatter band nearby can outweigh that state.", "The rest of the states lies in shells that aren't named, such as most elements' outer s, or in no orbital, as between the atoms. Most metals' empty p shells aren't projected on, so their neighbours' counts and shares take in part of that weight.", "These states are calculated without spin–orbit coupling, which would split Ta 5d.", "The remaining notes are on the crystal's structure and ground state.", "In a wide-gap oxide of Ti, V, Nb, Ta, Mo or W, the gap in r²SCAN is typically 0 to 15% below the measured edge of absorption, by our tests."], "values": {"filled_shells": {"Ta 5d": {"electrons_per_atom": 2.3, "centre_eV": -4.91, "lower_mark_eV": -8.4, "upper_mark_eV": -2.1}, "P 3p": {"electrons_per_atom": 1.1, "centre_eV": -5.28, "lower_mark_eV": -8.9, "upper_mark_eV": -1.6}, "O 2p": {"electrons_per_atom": 5.0, "centre_eV": -2.9, "lower_mark_eV": -7.1, "upper_mark_eV": -0.4}}, "shares_within_0.3_eV_of_the_valence_band_top_percent": {"O 2p": 96, "P 3p": 1, "the rest": 2}, "shares_within_0.3_eV_of_the_conduction_band_bottom_percent": {"Ta 5d": 70, "O 2p": 17, "P 3p": 6, "the rest": 6}, "shares_of_the_highest_filled_state_percent": {"O 2p": 97, "P 3p": 1, "the rest": 2}, "shares_of_the_lowest_empty_state_percent": {"Ta 5d": 71, "O 2p": 15, "P 3p": 8, "the rest": 7}}, "structure": {"cell": {"a": 9.087, "c": 12.668}, "sites": [["Na", "2a", 0, 0, 0.25], ["Na", "2b", 0, 0, 0], ["Ta", "4f", "1/3", "2/3", 0.0247], ["P", "12i", 0.0211, 0.3593, 0.6346], ["O", "6h", 0.442, 0.3805, 0.25], ["O", "12i", 0.0423, 0.2098, 0.6266], ["O", "12i", 0.1428, 0.5111, 0.5657], ["O", "12i", 0.1623, 0.6785, 0.1122]], "relaxed_in": "r²SCAN", "starting_structure": "a calculated one from the Materials Project"}, "ground_state": {"method": "r²SCAN", "program": "our DFT code", "energy_above_hull_meV_per_atom": 0, "magnetic_order": "none"}, "run_times": {"this_property": ["Our DFT code, r²SCAN single point with density of states (62 atoms, 48 k-points, 245-point k-mesh for the density of states): 88 s on 16 vCPUs (AMD EPYC)."]}}